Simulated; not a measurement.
{"formula": "CdS2", "space_group": "Pa-3", "property": "point defect", "of": {"defect": "O on S's site"}, "method": {"name": "HSE06 supercell at one k-point, with the atoms held where r²SCAN left them after a search in PBEsol, and corrected for its size", "program": "VASP 6.6.1, with our DFT code for the band gap and the permittivities, and pydefect 0.10.1 for the correction"}, "notes": ["An electron that might trap itself beside it wasn't sought. Only the nearest neighbours are listed, so longer bonds may be left out.", "The remaining notes are on the crystal's structure and ground state.", "The gap in r²SCAN is typically 20 to 30% too narrow, by our tests."], "caution": "Some of these results are doubtful; see the notes after them.", "structure": {"cell": {"a": 6.346}, "sites": [["Cd", "4a", 0, 0, 0], ["S", "8c", 0.4054, 0.4054, 0.4054]], "relaxed_in": "r²SCAN", "starting_structure": "a calculated one from the Materials Project"}, "values": {"host_band_gap_eV": 2.2, "stable_charges": null, "transition_levels": [{"charges": "0/-2", "above_valence_band_eV": null, "below_conduction_band_eV": null}]}, "ground_state": {"method": "r²SCAN", "program": "our DFT code", "energy_above_hull_meV_per_atom": 51, "magnetic_order": "none"}, "notes_on_the_results": {"notes": ["Charges from +2 to −2 were calculated, in a supercell of 48 atoms whose images lie 11.0 Å apart. There, at one mean-value k-point, away from Γ, VASP relaxed 19 defect structures with PBEsol, and then, with r²SCAN, the best at each charge that the defect held. A relaxation stops, often at its first step in the second functional, once it is predicted to gain under 4 meV more in the first or 8 meV in the second, and that gain is counted. One that runs out of steps may have up to 50 meV left. The size correction (after Kumagai and Oba) uses a static permittivity of 13.0.", "VASP then ran HSE06 on two of the defect's structures and on the perfect cell, with the atoms held. Those are the states that were stable in r²SCAN or might become so, and the hybrid hasn't tested any other charge. The valence-band top is the perfect cell's highest level, moved by r²SCAN's step from its k-point to the true top, and the gap of 2.2 eV is HSE06's by our DFT code.", "As the Fermi level rises through the gap, the defect's charge seems to go from 0 to −2. (0/−2) isn't settled: at a charge of −1, its hole might trap itself in so polar a crystal, and no distortion that would trap it was calculated. Whatever that state's energy, the charges 0 and −2 cross 1.26 eV above the valence-band top and 0.93 eV below the conduction-band bottom. The charge of 0 may not be stable at all, since the state at a charge of −1 may lie lower. No positive state was found to be stable in the gap.", "Counting from the valence-band top, the study from r²SCAN's energies, in the same gap, has (0/−2) unsettled at 1.14 eV.", "At a charge of 0, it has 1 S at 1.66 Å, where S had 1 S at 2.08 Å, and lies 0.3 Å off the site. At a charge of −2, it has 3 Cd at 2.15 Å, where S had 1 S at 2.08 Å (of which 1 S is now 3.10 Å away), and lies 0.9 Å off the site."], "on_the_method": {"known_error": "This sort of defect wasn't checked systematically, but donors' levels deeper than 0.1 eV were 0.3 eV from measured ones on average, and anion vacancies' 0.5 eV."}}, "run_times": {"this_property": ["Our DFT code, r²SCAN single point (12 atoms, 54 k-points): 6 s on 4 vCPUs (Intel Xeon).", "Our DFT code, HSE06 single point with band energies (12 atoms, 54 k-points, bands at 2 k-points): 40 s on 16 vCPUs (AMD EPYC).", "Our DFT code, r²SCAN single point with band energies (12 atoms, 5×5×5 k-mesh, bands at 4 k-points): 6 s on 4 vCPUs (AMD EPYC).", "Our DFT code, r²SCAN DFPT Γ-point phonons, permittivity and Born charges with their ground state (12 atoms, 54 k-points, further k-points of its own for the field's response): 17 s on 16 vCPUs (AMD EPYC).", "pydefect, finite-size charge corrections, 17 runs: 2 to 3 s each on 4 vCPUs (AMD EPYC), summing to 37 s.", "Its runs, timed or not, include those on the perfect crystal, and the semilocal search for the defect's structures."]}}